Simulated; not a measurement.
{"formula": "CdSnAs2", "space_group": "I-42d", "property": "relaxed structure and ground state", "method": {"name": "B3LYP", "program": "dft", "in_general": "The crystal is relaxed with density functional theory in a plane-wave PAW code, using B3LYP, a hybrid functional that was fitted to molecules, with a fifth of exact exchange, with spin. DFT starts from a learned potential's guess (PET-MAD or PET-OMat) where that lies near the starting structure, and from the starting structure too where the guess goes far. A few collinear magnetic orders are tried wherever a moment survives, and the relaxation keeps the starting symmetry unless such an order lowers it. All this is at 0 K, for perfectly ordered crystals, without zero-point energy, spin–orbit coupling, a Hubbard U or long-range dispersion forces. Here r²SCAN relaxes each crystal first and searches its magnetic orders. B3LYP then relaxes it again on a coarser k-mesh, and its energy is corrected to the usual mesh by the change that r²SCAN shows between the two. In HSE06, where we tested it, that leaves an error of about 2 meV per atom in an insulator, and up to 20 in a metal. Where both functionals give a crystal no moments and a gap of over 0.15 eV, and r²SCAN shows that the coarser mesh displaces its structure, that is corrected in the same way."}, "caution": "Some of these results are doubtful; see the notes after them.", "structure": {"cell": {"a": 6.251, "c": 12.237}, "sites": [["Cd", "4a", 0, 0, 0], ["Sn", "4b", 0, 0, 0.5], ["As", "8d", 0.2558, 0.25, 0.125]], "relaxed_in": "B3LYP", "starting_structure": "a calculated one from the Materials Project", "before_relaxation": {"space_group": "I-42d", "cell": {"a": 6.146, "c": 12.042}, "sites": [["Cd", "4a", 0, 0, 0], ["Sn", "4b", 0, 0, 0.5], ["As", "8d", 0.2546, 0.25, 0.125]]}}, "values": {"volume_Å3_per_atom": 29.89, "density_g_per_cm3": 5.29, "formation_energy_eV_per_atom": -0.199, "magnetic_order": "none"}, "notes_on_the_results": {"notes": ["Relaxed CdSnAs₂: space group I-42d, 8 atoms in the primitive cell, 29.89 Å³ per atom, 5.29 g/cm³", "Neighbours: Cd has 4 As at 2.71 Å [CdAs₄ tetrahedron]. Sn has 4 As at 2.67 Å [SnAs₄ tetrahedron]. As has 2 Sn at 2.67 Å and 2 Cd at 2.71 Å.", "Formation energy: −0.199 eV per atom, from hcp Cd (space group P6_3/mmc), grey Sn (space group Fd-3m) and grey As (space group R-3m).", "Magnetism: no moments.", "r²SCAN had relaxed the crystal to 28.37 Å³ per atom.", "Band gap (B3LYP): not settled. The run ends with no gap, but an unscreened hybrid keeps a slight overlap of bands that its start had, so a gap of a few tenths of an eV isn't ruled out."]}, "run_times": {"this_calculation": ["r²SCAN single point, 6 runs (8 atoms): from 6 s (147 k-points, light settings) to 35 s (36 k-points, spin-polarised) on 4 vCPUs, summing to 1.7 min.", "r²SCAN relaxation (8 atoms, 200 k-points, 4 steps): 38 s on 4 vCPUs (AMD EPYC).", "B3LYP relaxation (8 atoms, 75 k-points, 5 steps): 2.7 min on 16 vCPUs (AMD EPYC).", "r²SCAN single point with band energies, 4 runs (8 atoms, 5×5×5 k-mesh): from 12 s (bands at 14 k-points) to 31 s (bands at 61 k-points) on 4 vCPUs, summing to 84 s.", "r²SCAN single point with band energies (8 atoms, 5×5×5 k-mesh, bands at 302 k-points): 25 s on 16 vCPUs (AMD EPYC).", "B3LYP single point (8 atoms, 75 k-points): 72 s on 16 vCPUs (Intel Xeon).", "B3LYP single point with band energies, 3 runs (8 atoms, 75 k-points): from 77 s (bands at 1 k-point) to 3.6 min (bands at 10 k-points) on 16 vCPUs, summing to 6.9 min.", "Together these used 3.2 vCPU-hours."]}}